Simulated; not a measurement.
{"formula": "ZnO", "space_group": "P6_3mc", "property": "point defect", "of": {"defect": "Pt on Zn's site"}, "method": {"name": "DD-RSH-CAM supercell at one k-point, with the atoms relaxed from where r²SCAN left them after a search in PBEsol, and corrected for its size", "program": "VASP 6.6.1, with our DFT code for the band gap and the permittivities, and pydefect 0.10.1 for the correction", "known_error": "Only four levels of V to Ni in semiconductors were checked, which were 0.5 eV from measured ones on average and up to 1.2; those tests had no relaxation in the hybrid and no 4d or 5d guest. This method failed a later check on impurities of many sorts, though it would have passed without the cases in Ge. It missed 6 of 24 measured levels, and we allowed at most a fifth. With each missed one put at a band edge, it was off by 19% of the gap on average, and a guess of mid-gap by 28%. That leaves out 82 more, which it hadn't settled or hadn't been run for. Of the 17 in hosts other than Ge it missed 3, and was off by 14%, against that guess's 25%."}, "notes": ["Charges from +4 to −2 were calculated, in a supercell of 72 atoms whose images lie 9.7 Å apart. There, at one mean-value k-point, away from Γ, VASP relaxed 30 defect structures with PBEsol, and then, with r²SCAN, the best at each charge that the defect held. A relaxation stops, often at its first step in the second functional, once it is predicted to gain under 4 meV more in the first or 8 meV in the second, and that gain is counted. One that runs out of steps may have up to 50 meV left. The size correction (after Kumagai and Oba) uses a static permittivity of 8.8 to 9.7 by axis.", "Each charge's spin was chosen at a k-point that splits degenerate levels, and in PBEsol unless another came close there, so a higher one may be the true one. Only the nearest neighbours are listed, so longer bonds may be left out.", "Spin–orbit coupling is left out, though it is strong in the 5d shell of Pt, so any level or spin that involves that shell is less sure.", "The remaining notes are on the crystal's structure and ground state.", "The gap of an oxide of Zn, Cd, In or tetravalent Sn in r²SCAN is often half the real one."], "caution": "Some of these results are doubtful; see the notes after them.", "values": {"stable_charges": null, "transition_levels": null}, "structure": {"cell": {"a": 3.235, "c": 5.212}, "sites": [["Zn", "2b", "1/3", "2/3", 0], ["O", "2b", "1/3", "2/3", 0.3795]], "relaxed_in": "r²SCAN", "starting_structure": "a measured one from the Crystallography Open Database"}, "ground_state": {"method": "r²SCAN", "program": "our DFT code", "energy_above_hull_meV_per_atom": 0, "magnetic_order": "none"}, "notes_on_the_results": {"notes": ["The defect's levels aren't settled, since at a charge of +4 a run didn't finish or didn't settle. The study goes on without counting those runs of the defect, so none of the numbers below is settled.", "VASP then relaxed the perfect cell and seven of the defect's structures in DD-RSH-CAM, on the same lattice. The perfect cell's atoms moved by up to 0.01 Å, which gained 0.01 eV, and the defect's structures were given the same moves beforehand. The valence-band top is the perfect cell's highest level, moved by r²SCAN's step from its k-point to the true top, and the gap of 3.9 eV is DD-RSH-CAM's by our DFT code. DD-RSH-CAM's share of exact exchange falls from 100% at short range to 23% at long range, which is the inverse of the crystal's electronic permittivity, and is half way between at 0.3 Å.", "As the Fermi level rises through the gap, the defect's charge goes from +3 to +2, then +1, then 0, then −1. (+3/+2) lies 0.12 eV above the valence-band top and 3.80 eV below the conduction-band bottom. (+2/+1) lies 1.50 eV above the valence-band top and 2.42 eV below the conduction-band bottom. (+1/0) lies 2.63 eV above the valence-band top and 1.29 eV below the conduction-band bottom. (0/−1) lies 3.47 eV above the valence-band top and 0.46 eV below the conduction-band bottom.", "Counting from the valence-band top, the study from r²SCAN's energies, in HSE06's gap of 2.5 eV, has (+2/+1) at 0.77 eV; (+1/0) at 1.68 eV; (0/−1) at 2.32 eV. That puts (+2/+1) 1.76 eV, (+1/0) 0.85 eV and (0/−1) 0.21 eV below HSE06's conduction-band bottom.", "At a charge of +2, with two unpaired electrons and 52% of the atoms' spin on one Pt, it has 5 O at 1.99 to 2.04 Å, where Zn had 4 O at 1.97 Å, and lies 0.3 Å off the site, and one O atom has moved 0.9 Å towards the defect's site. At a charge of +3, with one unpaired electron and 65% of the atoms' spin on one Pt and one O, it has 5 O at 1.89 to 2.02 Å, where Zn had 4 O at 1.97 Å, and lies 0.3 Å off the site, and one O atom has moved 0.9 Å towards the defect's site. At a charge of +1, with one unpaired electron and 88% of the atoms' spin on one Pt and one O, it has 5 O at 2.02 to 2.20 Å, where Zn had 4 O at 1.97 Å, and lies 0.4 Å off the site, and one O atom has moved 0.9 Å towards the defect's site. At a charge of 0, with two unpaired electrons and 71% of the atoms' spin on one Pt, it has 4 O at 2.08 to 2.18 Å, where Zn had 4 O at 1.97 Å, and lies 0.4 Å off the site. At a charge of −1, with one unpaired electron and 73% of the atoms' spin on one Pt, it has 3 O at 2.03 to 2.34 Å, where Zn had 4 O at 1.97 Å (of which 1 O is now 2.93 Å away), and lies 0.8 Å off the site.", "The defect's own relaxation in DD-RSH-CAM gained 1.13 eV at +4, 0.33 eV at +3, 0.10 eV at +2, 0.08 eV at +1, 0.15 eV at 0, 0.07 eV at −1 and 0.08 eV at −2.", "At a charge of +2 the defect can capture an electron from the conduction-band bottom, which frees 2.42 eV. Its luminescence isn't settled, since its levels aren't, so these numbers are only for information. The atoms then move, by 4.7 amu^½ Å in mass-weighted distance, and give 1.03 eV to phonons, so the emission peaks at 1.39 eV. Of that relaxation, 0.26 eV is the correction for the cell's size, mostly for the ions' polarisation beyond it. The motion and its forces are only those within the cell. By the forces that set off that motion, the phonons' mean energy is 63 meV, and so the Huang–Rhys factor is 16. That makes the band 0.60 eV wide at half its height in the cold, and 0.66 eV at 300 K. The two states' parabolas cross 0.47 eV up, which is the classical barrier to capture without light. Any error in DD-RSH-CAM's gap passes into these energies.", "At a charge of +4 at least one starting structure didn't settle, or rearranged the whole cell, and is left out. Where Pt has a partly filled d or f shell, its levels are less sure, since its starting structures and spins come from semilocal functionals, and a hybrid too can misplace such a shell. That near the valence-band top, and at so high a charge, (+3/+2) may not lie in the gap at all, given the error of the correction for the cell's size.", "No functional gave this defect settled charges or levels, so there are none to compare.", "Across a series of dopants on Zn's site in this crystal, r²SCAN and HSE06 mostly agree on the trend of the levels that both give as values. Among 14 dopants, 63 pairs of those levels have the same charges and lie at least 5% of the gap apart in some functional, and both put 62 of these pairs in the same order. That leaves out any level that one of them doesn't settle, on which they may agree less. On whether a dopant can turn positive, negative, both or neither anywhere in the gap, they agree for 13 of the 13 whose stable charges both give. DD-RSH-CAM has too few of those levels to be compared."]}, "run_times": {"this_property": ["Our DFT code, r²SCAN DFPT permittivity and Born charges with their ground state (4 atoms, 600 k-points, further k-points of its own for the field's response): 21 s on 4 vCPUs (Intel Xeon).", "Our DFT code, RPA@r²SCAN dielectric matrix at one q-point with its ground state (4 atoms, 18 k-points, 424 empty bands, 150 eV screening cutoff): 4 s on 4 vCPUs (Intel Xeon).", "Our DFT code, DD-RSH-CAM single point (4 atoms, 405 k-points): 11 s on 16 vCPUs (Intel Xeon).", "Our DFT code, DD-RSH-CAM's screened stand-in single point with band energies (4 atoms, 405 k-points, bands at 1 k-point): 10 s on 16 vCPUs (Intel Xeon).", "Our DFT code, r²SCAN single point (4 atoms, 245 k-points): 4 s on 4 vCPUs (Intel Xeon Platinum 8488C).", "Our DFT code, HSE06 single point with band energies (4 atoms, 405 k-points, bands at 1 k-point): 16 s on 16 vCPUs (AMD EPYC).", "Our DFT code, r²SCAN single point with band energies (4 atoms, 486 k-points, bands at 4 k-points): 6 s on 4 vCPUs (Intel Xeon Platinum 8488C).", "Our DFT code, r²SCAN DFPT Γ-point phonons, permittivity and Born charges with their ground state (4 atoms, 600 k-points, further k-points of its own for the field's response): 44 s on 4 vCPUs (Intel Xeon).", "pydefect, finite-size charge corrections, 39 runs: 2 to 4 s each on 4 vCPUs, summing to 1.9 min.", "Its runs, timed or not, include those on the perfect crystal, and the semilocal search for the defect's structures."]}}